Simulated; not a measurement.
{"formula": "Cs2NiPd3F12", "space_group": "C2/m", "property": "band gap", "method": {"name": "HSE06, without phonons or spin–orbit coupling", "program": "dft", "known_error": "In our tests on 44 magnetic insulators of 3d metals, HSE06 missed the measured gap, mostly an edge of absorption, by 0.7 eV on average, and was usually too wide."}, "notes": ["Whether the gap is direct is judged in the zone of the magnetic cell, which is twice as large as the crystal's primitive cell and folds its bands.", "The remaining notes are on the crystal's structure and ground state.", "r²SCAN+U can choose the wrong magnetic order, or give one to a crystal that really has none."], "caution": "The crystal's structure or ground state is in some doubt; see the notes after the results.", "values": {"band_gap_eV": 2.38, "gap_type": "indirect, but nearly direct", "least_direct_gap_eV": 2.41, "sizes_of_the_largest_moments_within_atomic_spheres_μB": {"Ni": 1.74, "Pd": 1.42}}, "structure": {"cell": {"a": 12.679, "b": 7.924, "c": 7.316, "beta": 124.9}, "sites": [["Cs", "4i", 0.3727, 0, 0.6403], ["Ni", "2a", 0, 0, 0], ["Pd", "2c", 0, 0, 0.5], ["Pd", "4e", 0.25, 0.25, 0], ["F", "4i", 0.0841, 0, 0.3212], ["F", "4i", 0.3251, 0, 0.055], ["F", "8j", 0.1188, 0.1909, 0.0526], ["F", "8j", 0.1316, 0.2081, 0.6769]], "relaxed_in": "r²SCAN+U (U = 2.4 eV on Ni)", "starting_structure": "a calculated one from the Alexandria database"}, "ground_state": {"method": "r²SCAN+U", "program": "dft", "energy_above_hull_meV_per_atom": 22, "band_gap_eV": 0.78, "magnetic_order": "antiferromagnetic", "kind_of_order_is_decided_in_this_method": false}, "notes_on_the_results": {"notes": ["The remaining notes are on the crystal's structure and ground state.", "The crystal's relaxation began in space group R-3m with 18 atoms in the primitive cell, and didn't keep that symmetry.", "The magnetic order is undecided, since the lowest states are too close to rank with confidence.", "Against the structure on which the magnetic orders were first compared, the lowest one's relaxation strains the crystal by up to 4.4% and shifts atoms by up to 0.16 Å."]}, "run_times": {"this_property": ["HSE06 single point with band energies (36 atoms, 12 k-points, bands at 10 k-points, spin-polarised): 2.3 min on 32 vCPUs (Intel Xeon)."]}}